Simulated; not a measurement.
{"material": "amorphous SiO₂/largely crystalline HfO₂ with an oxide layer of 50% Mo and 50% Pr", "family": "dipole layers between amorphous silica and largely crystalline hafnia", "design": {"dopant": "Pr", "codopant": "Mo", "share": 50}, "added_cations_1e14_per_cm2": {"Mo": 3.63, "Pr": 3.63}, "method": "Learned potentials made this structure. NEP89 quenched the two films, and PET-MAD relaxed them, and then, with every mass set to 25 u, melted the middle of the stack at 5000 K, held it at 3200 K for 4.5 ps, cooled it to 1400 K in 9 ps and then to 100 K, and relaxed it. r²SCAN in our DFT code at 500 eV (PAW, Γ point, dipole correction) then relaxed it for up to 12 steps, towards 0.12 eV/Å. Atoms tagged 0 stayed where the potentials put them, and those tagged 2 moved as one body. The undoped stacks' and crystalline oxides' values were calculated beforehand in our DFT code, with the same PAW files. A threshold shift is the vacuum step of a blank, which is the same stack with a layer of HfO₂, less this stack's. The learned potential is poor for open 4f shells, so it melted La in place of Pr, and only the DFT relaxation tells the two apart. There Pr is trivalent, with its 4f electrons held in the core, so their levels are left out of the gap.", "check_against_measurements": "This method missed its check: for six elements, differences between mean shifts were 0.32 V off, where 0.25 was allowed and predicting no change gives 0.44. That supports a large change's direction, and not its size. The other quantities are unchecked. No measured shift was compared for Mo. No measured shift was compared for Pr.", "limits": "There is no silicon channel, gate metal or fixed charge, and the layer was put at the interface by hand. The potentials have no explicit long-range electrostatics. PET-MAD's energies favour large dipoles more than r²SCAN's do, so it probably exaggerates differences between layers. The slab's free faces can set its gap. The melt's height is fixed by an assumed volume for each oxide, which the added thickness mostly repeats.", "note": "This is one small glass. Its step scatters from glass to glass by 0.6 to 1.2 V, depending on the layer, so only the mean of many is a prediction. A state's shares are as our DFT code divides it among the atoms, and another division would give other shares.", "caution": "Some of these results are doubtful; see the notes after them.", "zero_of_the_shifts": "The blank only adds HfO₂ to HfO₂, which should shift nothing, yet its vacuum step lies 0.26 ± 0.05 V from that of the stack with no layer, for an unknown cause. So the zero of these shifts is unsure by about that much, and those from the blank were mostly more negative than the measured ones.", "threshold_shift_of_all_cells_V": {"mean": -0.447, "standard_error": 0.077, "cells": 127, "mean_from_the_stack_with_no_layer": -0.185}, "r2SCAN": {"vacuum_step_hafnia_less_silica_eV": -0.322, "slab_gap_eV": 1.572, "highest_filled_state_shares": {"Si": 0.0, "O": 0.94, "Hf": 0.05, "Pr": 0.0, "Mo": 0.0}, "lowest_empty_state_shares": {"Si": 0.01, "O": 0.35, "Hf": 0.02, "Pr": 0.0, "Mo": 0.61}, "threshold_shift_V": -0.838, "largest_force_left_eV_per_angstrom": 0.167, "dopants": {"Mo": {"effective_coordination_number": 4.19, "oxygen_bond_angstrom": 1.817, "share_of_its_oxygens_on_Si": 0.17, "share_of_its_oxygens_on_Hf": 0.61}, "Pr": {"effective_coordination_number": 6.25, "oxygen_bond_angstrom": 2.439, "share_of_its_oxygens_on_Si": 0.17, "share_of_its_oxygens_on_Hf": 0.67}}, "Si_O_Si_bridges": 44, "oxygens_on_one_Si": 8, "O_O_bonds": 0}, "structure_from_the_learned_potentials": {"cell_angstrom": [10.5, 10.5, 31.0], "elements": "Si Si O O Si O Si O Si Si O O O O O O Si O O Si O O Si O O O O O Si O O O O Si O O Si Si O O Si O Si Si O O Si Si O O O O O O Si O O O O O O O Si O O Si O Si Si O O Si O O O O O O Hf O Hf O O O Hf O O O O O O O Hf O O Hf O O O Hf O Hf Hf Hf Hf O Hf O Hf Hf O Hf O O O O O Hf O O Hf Hf O O Hf Hf O O O O O O O O O Hf Hf O O O Hf O Hf Hf O O O Pr Mo Mo Mo O O O O Pr O O Pr O O O Mo O O O O O Pr O", "tags": "01010000111000011101111001001111111001100001110001010110001110011110111022211112211121111122122211112122122121122121211221212111121112221121111211111111111111111111111111", "positions_angstrom": [[4.026, 0.804, 6.443], [0.383, 4.158, 12.797], [7.85, 9.579, 5.597], [7.862, 6.297, 10.227], [6.425, 9.243, 6.355], [7.815, 1.216, 8.811], [9.622, 6.257, 6.272], [5.628, 2.714, 9.09], [2.256, 9.349, 11.432], [1.797, 3.293, 10.445], [0.151, 9.757, 14.682], [0.784, 2.546, 5.752], [5.471, 4.987, 5.803], [0.204, 5.222, 5.572], [9.85, 6.064, 7.891], [1.164, 8.163, 11.604], [7.203, 2.546, 9.52], [2.023, 9.977, 9.944], [6.724, 6.075, 7.864], [7.068, 5.332, 9.216], [0.436, 4.1, 9.967], [2.806, 6.145, 11.784], [0.659, 2.725, 15.31], [9.876, 7.841, 5.925], [8.093, 5.905, 5.763], [6.233, 9.536, 12.156], [2.8, 4.302, 5.691], [1.184, 4.244, 7.765], [7.339, 6.513, 11.748], [7.402, 2.644, 11.139], [1.143, 6.445, 9.681], [1.978, 1.941, 9.621], [5.768, 7.006, 11.9], [4.617, 3.965, 9.386], [5.655, 5.049, 10.006], [3.598, 0.368, 7.976], [8.024, 10.09, 8.72], [1.352, 6.582, 11.317], [3.986, 3.013, 15.643], [4.524, 2.376, 6.287], [1.084, 0.961, 6.055], [5.212, 10.276, 5.971], [9.383, 9.387, 6.167], [7.822, 9.341, 11.864], [9.442, 3.456, 12.623], [3.815, 8.88, 11.469], [1.238, 4.073, 6.153], [2.177, 0.593, 8.765], [4.113, 4.438, 7.944], [5.533, 9.368, 17.026], [6.049, 7.687, 5.956], [4.562, 8.013, 13.882], [2.629, 0.649, 5.574], [8.165, 9.625, 10.292], [7.84, 3.466, 12.496], [6.734, 9.429, 7.957], [9.28, 9.691, 7.772], [1.032, 0.646, 7.643], [7.866, 3.933, 8.936], [1.522, 3.255, 12.042], [0.309, 5.691, 12.242], [10.432, 10.447, 5.474], [4.257, 4.004, 6.386], [8.57, 10.289, 12.993], [7.365, 5.061, 12.484], [1.612, 10.495, 14.318], [7.732, 4.499, 17.387], [0.467, 5.274, 8.785], [5.051, 8.443, 12.411], [8.21, 7.792, 12.24], [2.666, 10.04, 15.453], [6.55, 6.152, 6.27], [5.535, 9.824, 24.714], [8.0, 8.404, 23.372], [2.985, 9.947, 24.828], [5.218, 0.834, 14.707], [8.563, 6.783, 16.741], [0.194, 1.168, 22.79], [0.04, 9.369, 18.481], [0.008, 9.975, 24.871], [9.836, 1.401, 24.518], [1.551, 2.842, 16.674], [0.351, 8.335, 22.894], [2.61, 1.37, 18.876], [9.603, 4.738, 24.385], [0.249, 4.43, 22.669], [5.227, 1.385, 19.288], [0.98, 5.763, 16.9], [10.314, 0.898, 18.839], [2.076, 2.799, 21.023], [3.096, 6.605, 24.755], [8.024, 4.552, 23.201], [3.356, 1.134, 20.703], [0.6, 3.064, 24.664], [8.469, 6.43, 24.845], [6.756, 10.009, 23.145], [1.996, 6.621, 21.064], [9.625, 9.456, 20.333], [5.367, 5.175, 22.694], [8.891, 7.449, 20.583], [5.564, 1.348, 22.909], [2.564, 4.604, 16.822], [4.24, 8.287, 24.266], [1.929, 3.06, 23.139], [2.682, 8.406, 20.351], [2.752, 8.314, 22.852], [1.641, 10.01, 23.221], [5.958, 6.686, 16.917], [4.291, 1.101, 24.518], [8.344, 2.501, 17.192], [7.686, 2.585, 21.479], [9.662, 8.079, 24.423], [0.409, 6.49, 24.727], [5.387, 8.509, 22.534], [2.83, 4.852, 22.911], [6.305, 4.118, 19.638], [5.817, 1.791, 25.526], [1.023, 2.698, 19.104], [8.901, 5.471, 19.782], [8.687, 3.01, 25.227], [6.966, 6.379, 23.328], [9.733, 5.69, 17.829], [8.075, 0.92, 23.797], [7.778, 1.692, 19.049], [4.359, 4.988, 24.42], [9.126, 4.352, 21.378], [6.35, 2.658, 16.543], [7.174, 10.226, 21.127], [6.993, 6.989, 21.296], [3.516, 3.065, 24.589], [1.894, 10.158, 21.136], [7.385, 8.234, 19.115], [10.154, 7.413, 18.932], [5.588, 6.817, 24.702], [2.77, 1.196, 22.997], [1.723, 6.514, 23.157], [7.371, 8.306, 17.129], [1.985, 8.838, 18.518], [6.048, 4.343, 25.206], [9.357, 6.349, 22.147], [8.994, 0.935, 20.495], [4.366, 7.288, 19.867], [5.878, 8.526, 20.488], [6.877, 2.858, 24.287], [0.821, 4.087, 14.383], [2.213, 4.343, 18.827], [9.909, 3.585, 18.075], [3.752, 5.045, 20.548], [8.8, 9.994, 14.854], [6.219, 2.549, 20.291], [5.419, 2.542, 14.552], [4.562, 4.566, 17.729], [7.198, 2.742, 13.782], [5.961, 4.749, 15.026], [9.635, 2.451, 15.667], [4.187, 5.472, 13.298], [3.324, 3.892, 10.329], [9.186, 9.428, 16.977], [4.304, 0.962, 17.103], [4.693, 3.116, 13.053], [7.92, 0.701, 15.722], [4.265, 9.789, 20.399], [6.052, 4.891, 16.778], [1.286, 1.561, 14.403], [4.661, 2.834, 21.191], [3.4, 5.895, 15.492], [7.75, 8.62, 14.942], [10.039, 2.741, 20.584], [3.792, 8.07, 16.128], [2.015, 10.263, 12.759]]}, "structure_after_r2SCAN": {"cell_angstrom": [10.5, 10.5, 31.0], "elements": "Si Si O O Si O Si O Si Si O O O O O O Si O O Si O O Si O O O O O Si O O O O Si O O Si Si O O Si O Si Si O O Si Si O O O O O O Si O O O O O O O Si O O Si O Si Si O O Si O O O O O O Hf O Hf O O O Hf O O O O O O O Hf O O Hf O O O Hf O Hf Hf Hf Hf O Hf O Hf Hf O Hf O O O O O Hf O O Hf Hf O O Hf Hf O O O O O O O O O Hf Hf O O O Hf O Hf Hf O O O Pr Mo Mo Mo O O O O Pr O O Pr O O O Mo O O O O O Pr O", "tags": "01010000111000011101111001001111111001100001110001010110001110011110111022211112211121111122122211112122122121122121211221212111121112221121111211111111111111111111111111", "positions_angstrom": [[4.026, 0.804, 6.443], [0.402, 4.183, 12.715], [7.85, 9.579, 5.597], [7.978, 6.297, 10.144], [6.425, 9.243, 6.355], [7.815, 1.216, 8.811], [9.622, 6.257, 6.272], [5.628, 2.714, 9.09], [2.424, 9.282, 11.3], [1.826, 3.294, 10.43], [0.326, 9.848, 14.408], [0.784, 2.546, 5.752], [5.471, 4.987, 5.803], [0.204, 5.222, 5.572], [9.85, 6.064, 7.891], [1.29, 8.161, 11.588], [7.207, 2.549, 9.491], [2.065, 9.902, 9.849], [6.724, 6.075, 7.864], [7.107, 5.332, 9.2], [0.457, 4.102, 9.964], [2.83, 6.075, 11.645], [0.716, 2.501, 15.049], [9.876, 7.841, 5.925], [8.093, 5.905, 5.763], [6.369, 9.601, 12.118], [2.8, 4.302, 5.691], [1.184, 4.244, 7.765], [7.524, 6.574, 11.673], [7.412, 2.66, 11.096], [1.117, 6.468, 9.653], [1.95, 1.902, 9.664], [5.956, 7.08, 11.771], [4.648, 3.974, 9.374], [5.694, 5.053, 10.002], [3.598, 0.368, 7.976], [8.024, 10.09, 8.72], [1.387, 6.583, 11.28], [3.966, 3.06, 15.175], [4.524, 2.376, 6.287], [1.084, 0.961, 6.055], [5.212, 10.276, 5.971], [9.383, 9.387, 6.167], [7.965, 9.414, 11.841], [9.52, 3.43, 12.408], [3.987, 8.814, 11.241], [1.238, 4.073, 6.153], [2.177, 0.593, 8.765], [4.113, 4.438, 7.944], [5.587, 9.278, 16.725], [6.049, 7.687, 5.956], [4.645, 8.029, 13.708], [2.629, 0.649, 5.574], [8.244, 9.625, 10.252], [7.92, 3.495, 12.404], [6.734, 9.429, 7.957], [9.28, 9.691, 7.772], [1.032, 0.646, 7.643], [7.874, 3.926, 8.89], [1.603, 3.328, 12.028], [0.33, 5.733, 12.229], [10.432, 10.447, 5.474], [4.257, 4.004, 6.386], [8.745, 10.446, 12.841], [7.51, 5.112, 12.396], [1.812, 10.497, 14.098], [7.711, 4.469, 16.999], [0.467, 5.274, 8.785], [5.194, 8.498, 12.278], [8.382, 7.85, 12.163], [2.826, 10.056, 15.277], [6.55, 6.152, 6.27], [5.659, 9.752, 24.103], [8.125, 8.333, 22.76], [3.109, 9.876, 24.216], [5.274, 0.869, 14.258], [8.656, 6.742, 16.229], [0.261, 1.078, 22.14], [0.273, 9.331, 18.036], [0.132, 9.903, 24.259], [9.961, 1.329, 23.906], [1.622, 2.707, 16.376], [0.486, 8.266, 22.284], [2.77, 1.313, 18.321], [9.728, 4.666, 23.774], [0.364, 4.344, 22.057], [5.379, 1.289, 18.938], [1.141, 5.833, 16.407], [10.469, 0.835, 18.366], [2.132, 2.692, 20.44], [3.22, 6.533, 24.144], [8.149, 4.481, 22.59], [3.455, 1.05, 20.147], [0.724, 2.992, 24.053], [8.594, 6.358, 24.234], [6.88, 9.937, 22.533], [2.128, 6.534, 20.475], [9.785, 9.412, 19.848], [5.506, 5.088, 22.086], [9.057, 7.426, 20.056], [5.689, 1.277, 22.298], [2.62, 4.534, 16.344], [4.364, 8.215, 23.655], [2.054, 2.988, 22.527], [2.863, 8.302, 19.832], [2.877, 8.242, 22.24], [1.765, 9.939, 22.61], [6.027, 6.676, 16.593], [4.416, 1.029, 23.907], [8.307, 2.427, 16.79], [7.853, 2.472, 21.05], [9.786, 8.008, 23.811], [0.534, 6.418, 24.115], [5.524, 8.415, 21.931], [2.954, 4.78, 22.3], [6.424, 3.988, 19.339], [5.942, 1.719, 24.915], [1.128, 2.626, 18.544], [9.063, 5.465, 19.219], [8.811, 2.938, 24.615], [7.09, 6.307, 22.717], [9.88, 5.684, 17.29], [8.2, 0.848, 23.185], [7.901, 1.682, 18.592], [4.483, 4.916, 23.809], [9.224, 4.308, 20.785], [6.253, 2.635, 16.23], [7.296, 10.191, 20.544], [7.145, 6.939, 20.698], [3.64, 2.993, 23.978], [1.988, 10.067, 20.52], [7.603, 8.233, 18.585], [10.341, 7.394, 18.421], [5.712, 6.745, 24.091], [2.894, 1.124, 22.386], [1.847, 6.443, 22.546], [7.468, 8.272, 16.615], [2.219, 8.721, 17.964], [6.172, 4.272, 24.595], [9.486, 6.288, 21.621], [9.153, 0.886, 20.011], [4.519, 7.203, 19.27], [6.026, 8.456, 19.872], [7.001, 2.786, 23.676], [0.666, 3.992, 14.333], [2.192, 4.352, 18.335], [9.955, 3.557, 17.393], [3.858, 4.96, 19.922], [8.982, 10.208, 14.75], [6.263, 2.43, 20.041], [5.463, 2.581, 14.204], [4.554, 4.538, 17.42], [7.373, 2.787, 13.743], [6.045, 4.752, 14.706], [9.785, 1.803, 15.324], [4.439, 5.556, 13.005], [3.346, 3.862, 10.279], [9.417, 9.384, 16.572], [4.531, 0.895, 16.689], [4.975, 3.221, 12.639], [7.776, 0.613, 15.731], [4.395, 9.705, 19.912], [6.058, 4.887, 16.452], [1.583, 1.585, 14.07], [4.624, 2.814, 20.743], [3.554, 5.851, 15.136], [7.95, 8.794, 14.599], [10.115, 2.745, 19.96], [3.768, 8.002, 15.96], [2.324, 10.239, 12.589]]}, "notes_on_the_results": {"known_limit": "Where our DFT code holds a lanthanide's 4f shell in the core, it uses pslibrary's PAW files with an added f projector. That projector was set by agreement with VASP, so a repeat in VASP isn't wholly independent. "}, "run_times": ["melt and quench of 2 cells with the learned potential PET-MAD, 64 runs (170 atoms): 4,188 to 8,327 s each on 4 vCPUs (AMD EPYC).", "r²SCAN relaxation in our DFT code, 128 runs (170 atoms): 178 to 1,289 s each on 16 vCPUs (AMD EPYC, Intel Xeon).", "HSE06 single point in our DFT code, 4 runs (170 atoms): 519 to 1,327 s each on 16 vCPUs (AMD EPYC, Intel Xeon)."]}